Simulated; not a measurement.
{"formula": "EuMnO3", "space_group": "Pnma", "property": "relaxed structure and ground state", "method": {"name": "r²SCANh", "program": "dft", "in_general": "The crystal is relaxed with density functional theory in a plane-wave PAW code, using r²SCANh, a hybrid of r²SCAN with a tenth of exact exchange, with spin. DFT starts from a learned potential's guess (PET-MAD or PET-OMat) where that lies near the starting structure, and from the starting structure too where the guess goes far. A few collinear magnetic orders are tried wherever a moment survives, and the relaxation keeps the starting symmetry unless such an order lowers it. All this is at 0 K, for perfectly ordered crystals, without zero-point energy, spin–orbit coupling, a Hubbard U or long-range dispersion forces. Here r²SCAN relaxes each crystal first and searches its magnetic orders. r²SCANh then relaxes it again on a coarser k-mesh, and its energy is corrected to the usual mesh by the change that r²SCAN shows between the two. That leaves an error of about 2 meV per atom in an insulator, and up to 20 in a metal. Where both functionals give a crystal no moments and a gap of over 0.15 eV, and r²SCAN shows that the coarser mesh displaces its structure, that is corrected in the same way."}, "notes": ["Eu's 4f electrons are in the valence. Functionals often place such levels poorly, and we haven't tested r²SCANh on them.", "r²SCANh began from r²SCAN's result, and ran on a coarser k-mesh. Its energy is corrected to the usual mesh by the change that r²SCAN shows between the two, which in a metal leaves it uncertain by 5 to 20 meV per atom."], "caution": "Some of these results are doubtful; see the notes after them.", "structure": {"cell": {"a": 5.48, "b": 7.639, "c": 5.377}, "sites": [["Eu", "4c", 0.0427, 0.25, 0.4933], ["Mn", "4a", 0, 0, 0], ["O", "4c", 0.4859, 0.25, 0.5704], ["O", "8d", 0.2051, 0.5364, 0.7126]], "relaxed_in": "r²SCANh", "starting_structure": "a measured one from the Crystallography Open Database", "before_relaxation": {"space_group": "Pnma", "cell": {"a": 5.866, "b": 7.448, "c": 5.34}, "sites": [["Eu", "4c", 0.0759, 0.25, 0.4841], ["Mn", "4a", 0, 0, 0], ["O", "4c", 0.47, 0.25, 0.6], ["O", "8d", 0.1746, 0.5487, 0.7065]]}}, "values": {"volume_Å3_per_atom": 11.26, "density_g_per_cm3": 7.52, "formation_energy_eV_per_atom": -2.691, "band_gap_eV": 0.0, "magnetic_order": "ferrimagnetic", "net_spin_moment_μB_per_formula_unit": 2.58, "largest_atomic_spin_moment_μB": 6.17}, "measured": ["Measured at an unlisted temperature: a = 5.866 Å, b = 7.448 Å and c = 5.340 Å (Mori et al., Materials Letters 54, 238, 2002; COD 1531803). The relaxed volume is 3.5% smaller. In the measured cell, the relaxed fractional coordinates put every atom within 0.21 Å of its measured place. One Eu atom's 8 nearest O in the measured crystal lie at a mean of 2.46 Å, and in the relaxed one the same atoms lie at a mean of 2.52 Å. Either the calculation or the measurement may be at fault, since published coordinates are often much less sure than the cell."], "notes_on_the_results": {"notes": ["Relaxed EuMnO₃: space group Pnma, 20 atoms in the primitive cell, 11.26 Å³ per atom, 7.52 g/cm³", "Neighbours: Eu has 10 O (8 at 2.37 to 2.64 and 2 at 3.05 to 3.08 Å) [2 more O at 3.27 Å]. Mn has 6 O (2 at 1.93, 2 at 1.95 and 2 at 2.00 Å) [MnO₆ octahedron]. O1 has 2 Mn at 1.95 Å (157° apart) and 4 Eu (2 at 2.37 to 2.46 and 2 at 3.05 to 3.08 Å). O2 has 2 Mn at 1.93 and 2.00 Å (155° apart) and 3 Eu (1 at 2.39, 1 at 2.62 and 1 at 2.64 Å). The shortest Eu–Mn distance is 3.15 Å, Eu–Eu 3.79 Å and Mn–Mn 3.82 Å.", "DFT ends in this structure both from the starting structure and from a learned potential's guess. Those two relaxations were in r²SCAN, from whose result r²SCANh went on.", "Formation energy: −2.691 eV per atom, from distorted bcc Eu (space group Cmme, antiferromagnetic in the lowest state that our search found in r²SCANh), antiferromagnetic δ-Mn (space group Im-3m, not its usual form) and O₂ molecules.", "A moment of about 6 μB marks Eu as trivalent, or nearly so. The real trivalent ion has no moment in its ground state, since its orbital moment, which is left out here, cancels its spin. Functionals also tend to put its one empty majority-spin 4f level too low, which can make a gap far too narrow.", "Magnetism: undecided, since r²SCANh can't rank its best parallel and opposed orders. The results here are for the one that is ferrimagnetic, with a net moment of 2.58 μB per formula unit (μ₀M = 0.534 T). Spins are opposed in all of the Eu–Mn pairs at 3.15 Å and in all at 3.28 Å. The pairs of Mn spins that O bridges at over 140° are Mn–O–Mn at 3.82 Å (157°) and 3.84 Å (155°). The moments within atomic spheres, whose radii are about 0.4 of each atom's shortest bond and so grow with it, are Eu 6.17, Mn −3.21, O1 −0.03, O2 −0.04 μB. r²SCAN searched the magnetic orders from 43 collinear starts, and its best with opposed spins was then relaxed in r²SCANh too. In r²SCANh that lies 0.2 meV per Eu or Mn atom above parallel spins, give or take 50 on these k-meshes, which is too little to rank them. The order that can't be ranked against this one has a net moment. In r²SCAN itself, the best order with opposed spins lies 4.2 meV per Eu or Mn atom below parallel spins.", "The d or f electrons can settle in several states. Started from orbitals that a U had ordered, they end 5 meV per atom lower than from the usual start, before r²SCANh moves any atom, and that state is given. The U itself isn't in the result. In a metal so small a difference may come from the coarse k-mesh, so the other state may be the lower.", "r²SCAN had relaxed the crystal to 11.24 Å³ per atom.", "Band gap (r²SCANh): none, so it is a metal."], "on_the_method": {"caveats": ["A moment of about 6 μB marks Eu as trivalent, or nearly so. The real trivalent ion has no moment in its ground state, since its orbital moment, which is left out here, cancels its spin. Functionals also tend to put its one empty majority-spin 4f level too low, which can make a gap far too narrow."]}}, "run_times": {"this_calculation": ["r²SCAN single point, 12 runs (20 atoms, spin-polarised): from 16 s (72 k-points, light settings) to 52 s (64 k-points) on 4 vCPUs, summing to 5.9 min.", "r²SCAN single point, 38 runs (spin-polarised): from 9 s (20 atoms, 90 k-points, light settings) to 2.4 min (20 atoms, 392 k-points) on 16 vCPUs, summing to 20 min.", "r²SCAN relaxation, 12 runs (20 atoms, spin-polarised): from 24 s (72 k-points, 4 steps) to 5.8 min (392 k-points, 6 steps) on 16 vCPUs, summing to 22 min.", "r²SCAN single point, 7 runs (spin-polarised, light settings): from 3.6 min (20 atoms, 90 k-points) to 13 min (40 atoms, 48 k-points) on 16 vCPUs, summing to 53 min.", "r²SCAN+U single point, 17 runs (20 atoms, spin-polarised): from 17 s (36 k-points) to 93 s (96 k-points, light settings) on 4 vCPUs, summing to 8.3 min.", "r²SCAN+U single point, 8 runs (spin-polarised): from 15 s (20 atoms, 90 k-points, light settings) to 81 s (40 atoms, 48 k-points, light settings) on 16 vCPUs (AMD EPYC), summing to 5.3 min.", "r²SCAN+U search for the lowest filling of the orbitals, 2 runs (20 atoms, 18 k-points, spin-polarised, light settings): 60 s to 5.1 min each on 4 vCPUs.", "r²SCAN+U single point, 4 runs (20 atoms, 90 k-points, spin-polarised, light settings): 55 s to 2.5 min each on 16 vCPUs (AMD EPYC), summing to 6.6 min.", "r²SCANh single point, 4 runs (20 atoms, 64 k-points, spin-polarised): 6.2 to 14 min each on 16 vCPUs (AMD EPYC), summing to 39 min.", "PBEsol+U single point, 12 runs (20 atoms, 18 k-points, spin-polarised): 9 to 24 s each on 4 vCPUs, summing to 3.8 min.", "PBEsol+U search for the lowest filling of the orbitals, 2 runs (20 atoms, 18 k-points, spin-polarised, light settings): 3.4 to 3.6 min each on 4 vCPUs.", "r²SCANh relaxation, 2 runs (20 atoms, 64 k-points, spin-polarised): 52 min (11 steps) and 1.8 h (12 steps) on 16 vCPUs.", "Together these used 83 vCPU-hours."]}}